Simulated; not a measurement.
{"material": "amorphous SiO₂/largely crystalline HfO₂ with an oxide layer of 75% Bi and 25% La", "family": "dipole layers between amorphous silica and largely crystalline hafnia", "design": {"dopant": "La", "codopant": "Bi", "share": 75}, "added_cations_1e14_per_cm2": {"Bi": 5.44, "La": 1.81}, "method": "Learned potentials made this structure. NEP89 quenched the two films, and PET-MAD relaxed them, and then, with every mass set to 25 u, melted the middle of the stack at 5000 K, held it at 3200 K for 4.5 ps, cooled it to 1400 K in 9 ps and then to 100 K, and relaxed it. r²SCAN at 500 eV (PAW, Γ point, dipole correction) then relaxed it for up to 12 steps, towards 0.12 eV/Å. Atoms tagged 0 stayed where the potentials put them, and those tagged 2 moved as one body. The undoped stacks' and crystalline oxides' values were calculated beforehand in the DFT code, with the same PAW files. A threshold shift is the vacuum step of a blank, which is the same stack with a layer of HfO₂, less this stack's.", "check_against_measurements": "This method missed its check: for six elements, differences between mean shifts were 0.32 V off, where 0.25 was allowed and predicting no change gives 0.44. That supports a large change's direction, and not its size. The other quantities are unchecked. No measured shift was compared for Bi.", "limits": "There is no silicon channel, gate metal or fixed charge, and the layer was put at the interface by hand. The potentials have no explicit long-range electrostatics. PET-MAD's energies favour large dipoles more than r²SCAN's do, so it probably exaggerates differences between layers. The slab's free faces can set its gap. The melt's height is fixed by an assumed volume for each oxide, which the added thickness mostly repeats.", "note": "This is one small glass. Its step scatters from glass to glass by 0.6 to 1.2 V, depending on the layer, so only the mean of many is a prediction. A state's shares are as the DFT code divides it among the atoms, and another division would give other shares.", "zero_of_the_shifts": "The blank only adds HfO₂ to HfO₂, which should shift nothing, yet its vacuum step lies 0.26 ± 0.05 V from that of the stack with no layer, for an unknown cause. So the zero of these shifts is unsure by about that much, and those from the blank were mostly more negative than the measured ones.", "threshold_shift_of_all_cells_V": {"mean": -0.705, "standard_error": 0.06, "cells": 126, "mean_from_the_stack_with_no_layer": -0.448}, "r2SCAN": {"vacuum_step_hafnia_less_silica_eV": -0.963, "slab_gap_eV": 2.892, "highest_filled_state_shares": {"O": 0.94, "Si": 0.0, "Hf": 0.06, "Bi": 0.0, "La": 0.0}, "lowest_empty_state_shares": {"O": 0.43, "Si": 0.03, "Hf": 0.01, "Bi": 0.49, "La": 0.03}, "threshold_shift_V": -0.933, "largest_force_left_eV_per_angstrom": 0.109, "dopants": {"Bi": {"effective_coordination_number": 3.2, "oxygen_bond_angstrom": 2.141, "share_of_its_oxygens_on_Si": 0.56, "share_of_its_oxygens_on_Hf": 0.44}, "La": {"effective_coordination_number": 4.71, "oxygen_bond_angstrom": 2.354, "share_of_its_oxygens_on_Si": 0.64, "share_of_its_oxygens_on_Hf": 0.36}}, "Si_O_Si_bridges": 40, "oxygens_on_one_Si": 16, "O_O_bonds": 0}, "structure_from_the_learned_potentials": {"cell_angstrom": [10.5, 10.5, 30.0], "elements": "O O O O Si Si O Si Si Si Si O O Si O O O O Si O O O Si O O O Si Si O Si Si Si Si O O O O Si O O O Si O Si O O O O Si O O O O O O Si Si O Si O O O O O Si O O O O Si O O Hf O O O O O O O O O O O O O O Hf O Hf O Hf O O Hf O O O O O Hf Hf O Hf O O O O O Hf O Hf Hf Hf O Hf O Hf O Hf O O O O O O Hf Hf Hf O Hf O O O Hf Hf Hf O O O O Hf Hf O Bi O La Bi O Bi O O Bi O O O La Bi O Bi O O O O", "tags": "11100110101111110100100100100100010101110111101110000011010011101010010111211112112221122211221212112121222222211222121212121112221211212112111211111111111111111111", "positions_angstrom": [[3.896, 1.781, 12.82], [0.729, 6.346, 13.477], [3.47, 8.135, 14.8], [1.158, 9.436, 7.461], [10.282, 9.322, 8.267], [6.758, 5.485, 14.355], [2.458, 10.309, 13.688], [3.871, 9.848, 6.775], [2.53, 9.412, 15.067], [7.702, 5.45, 6.727], [4.084, 0.098, 9.657], [4.743, 7.36, 11.196], [1.054, 6.405, 10.645], [8.927, 0.872, 17.941], [4.645, 9.633, 12.682], [0.205, 6.294, 16.334], [6.388, 6.367, 6.527], [9.079, 8.863, 13.848], [8.786, 3.986, 9.12], [4.925, 8.612, 6.605], [10.278, 4.457, 9.436], [4.45, 1.598, 9.097], [5.206, 7.167, 7.288], [0.338, 1.243, 11.121], [5.641, 7.363, 8.853], [8.546, 9.056, 5.687], [4.316, 6.83, 15.24], [4.771, 2.083, 7.583], [7.656, 3.997, 5.992], [1.202, 4.892, 10.073], [1.164, 9.407, 5.849], [3.706, 4.853, 8.183], [9.131, 0.048, 6.09], [4.668, 5.055, 9.499], [3.899, 6.18, 7.248], [8.156, 3.672, 10.613], [9.299, 10.493, 7.72], [6.952, 4.398, 11.516], [6.934, 8.532, 12.107], [0.898, 8.973, 15.063], [9.624, 7.906, 7.807], [10.251, 10.303, 11.16], [9.878, 4.077, 14.754], [7.885, 9.592, 12.897], [5.393, 9.796, 10.229], [0.422, 7.996, 5.441], [3.048, 0.156, 10.921], [6.79, 5.835, 10.747], [5.436, 6.37, 10.089], [3.931, 3.467, 7.352], [6.352, 2.299, 7.451], [4.395, 0.877, 6.54], [0.125, 0.099, 5.384], [2.744, 9.601, 5.59], [10.032, 1.916, 17.42], [3.494, 0.273, 12.511], [9.46, 7.758, 6.171], [8.698, 10.342, 11.706], [7.792, 2.586, 6.798], [8.871, 6.288, 5.951], [7.511, 4.899, 12.987], [7.02, 10.445, 13.9], [7.879, 6.356, 15.127], [8.246, 1.367, 5.808], [5.423, 8.808, 11.541], [8.867, 2.793, 8.009], [1.646, 3.829, 11.213], [2.251, 5.004, 8.882], [7.91, 5.144, 8.332], [0.071, 9.695, 13.849], [3.472, 9.816, 8.363], [10.38, 9.352, 9.858], [1.129, 2.61, 18.493], [3.008, 2.526, 21.06], [1.478, 9.482, 24.614], [6.979, 7.669, 19.418], [1.94, 7.353, 18.443], [10.322, 0.73, 13.977], [5.586, 5.55, 20.469], [6.72, 5.984, 24.616], [5.607, 10.318, 20.125], [0.474, 9.217, 12.277], [1.792, 7.732, 22.797], [9.535, 9.487, 24.564], [9.532, 5.991, 24.571], [8.137, 2.627, 20.986], [4.131, 4.882, 18.34], [5.573, 0.734, 24.185], [4.322, 4.241, 22.604], [8.164, 5.987, 23.094], [7.859, 9.404, 21.045], [2.127, 7.663, 20.348], [4.322, 0.734, 22.599], [7.048, 4.236, 22.801], [9.075, 7.644, 20.283], [7.047, 0.735, 22.8], [2.993, 5.973, 21.057], [4.278, 5.994, 24.562], [8.412, 5.788, 20.988], [9.817, 4.29, 18.897], [5.576, 4.236, 24.188], [7.278, 0.924, 20.244], [7.046, 7.736, 22.803], [3.897, 4.122, 20.38], [1.796, 0.734, 22.797], [9.575, 0.736, 22.61], [9.534, 2.485, 24.565], [6.721, 9.486, 24.616], [1.793, 4.238, 22.791], [2.91, 9.483, 23.08], [4.279, 9.487, 24.554], [0.717, 0.275, 20.747], [1.099, 5.078, 14.962], [0.33, 0.734, 24.191], [9.574, 4.238, 22.611], [5.572, 7.735, 24.189], [9.522, 7.198, 18.42], [0.33, 4.234, 24.192], [6.98, 5.056, 18.268], [0.328, 7.733, 24.195], [2.563, 9.612, 20.961], [1.477, 5.98, 24.615], [0.209, 8.866, 20.503], [1.477, 2.488, 24.608], [0.405, 6.333, 20.431], [1.442, 0.52, 18.901], [5.502, 6.43, 18.489], [2.913, 5.985, 23.083], [8.162, 9.486, 23.093], [4.28, 2.486, 24.553], [0.007, 4.319, 20.738], [6.721, 2.485, 24.612], [6.364, 4.27, 15.353], [1.761, 4.326, 19.53], [8.165, 2.485, 23.091], [0.69, 5.85, 18.226], [2.912, 2.487, 23.078], [1.897, 3.51, 13.944], [5.658, 2.911, 20.086], [9.575, 7.732, 22.61], [0.389, 2.32, 20.449], [7.088, 4.3, 20.088], [5.773, 8.477, 20.778], [4.322, 7.734, 22.601], [3.459, 0.094, 18.435], [8.054, 2.11, 15.274], [10.391, 2.686, 12.876], [8.384, 3.9, 16.317], [1.57, 4.124, 16.95], [3.761, 3.763, 16.618], [4.319, 7.862, 19.585], [3.197, 5.646, 15.385], [3.543, 3.794, 12.447], [8.504, 10.218, 16.825], [2.965, 10.236, 16.355], [5.133, 7.076, 16.613], [9.065, 7.858, 16.274], [6.759, 0.702, 15.797], [3.129, 2.185, 18.042], [10.11, 7.015, 11.955], [7.446, 1.55, 18.28], [5.391, 6.37, 14.068], [9.226, 0.333, 19.456], [5.661, 3.526, 11.67]]}, "structure_after_r2SCAN": {"cell_angstrom": [10.5, 10.5, 30.0], "elements": "O O O O Si Si O Si Si Si Si O O Si O O O O Si O O O Si O O O Si Si O Si Si Si Si O O O O Si O O O Si O Si O O O O Si O O O O O O Si Si O Si O O O O O Si O O O O Si O O Hf O O O O O O O O O O O O O O Hf O Hf O Hf O O Hf O O O O O Hf Hf O Hf O O O O O Hf O Hf Hf Hf O Hf O Hf O Hf O O O O O O Hf Hf Hf O Hf O O O Hf Hf Hf O O O O Hf Hf O Bi O La Bi O Bi O O Bi O O O La Bi O Bi O O O O", "tags": "11100110101111110100100100100100010101110111101110000011010011101010010111211112112221122211221212112121222222211222121212121112221211212112111211111111111111111111", "positions_angstrom": [[3.873, 1.798, 12.742], [0.735, 6.353, 13.464], [3.425, 8.127, 14.822], [1.158, 9.436, 7.461], [10.282, 9.322, 8.267], [6.807, 5.617, 14.351], [2.456, 10.336, 13.691], [3.871, 9.848, 6.775], [2.508, 9.427, 15.061], [7.702, 5.45, 6.727], [4.077, 0.098, 9.656], [4.732, 7.355, 11.198], [1.004, 6.428, 10.62], [8.882, 0.867, 17.959], [4.616, 9.633, 12.684], [0.282, 6.31, 16.356], [6.388, 6.367, 6.527], [9.044, 8.941, 13.849], [8.786, 3.986, 9.12], [4.925, 8.612, 6.605], [10.284, 4.446, 9.415], [4.45, 1.598, 9.097], [5.206, 7.167, 7.288], [0.306, 1.266, 11.091], [5.641, 7.363, 8.853], [8.546, 9.056, 5.687], [4.301, 6.831, 15.254], [4.771, 2.083, 7.583], [7.656, 3.997, 5.992], [1.189, 4.917, 10.064], [1.164, 9.407, 5.849], [3.706, 4.853, 8.183], [9.131, 0.048, 6.09], [4.678, 5.051, 9.496], [3.899, 6.18, 7.248], [8.171, 3.718, 10.634], [9.299, 10.493, 7.72], [6.996, 4.49, 11.551], [6.911, 8.549, 12.128], [0.866, 9.016, 15.042], [9.624, 7.906, 7.807], [10.231, 10.321, 11.143], [9.877, 4.113, 14.748], [7.855, 9.642, 12.879], [5.38, 9.797, 10.238], [0.422, 7.996, 5.441], [3.025, 0.138, 10.906], [6.814, 5.884, 10.719], [5.434, 6.374, 10.088], [3.931, 3.467, 7.352], [6.352, 2.299, 7.451], [4.395, 0.877, 6.54], [0.125, 0.099, 5.384], [2.744, 9.601, 5.59], [10.009, 1.883, 17.442], [3.475, 0.278, 12.491], [9.46, 7.758, 6.171], [8.674, 10.337, 11.661], [7.792, 2.586, 6.798], [8.871, 6.288, 5.951], [7.596, 5.078, 12.975], [6.998, 10.568, 13.83], [7.89, 6.51, 15.146], [8.246, 1.367, 5.808], [5.404, 8.808, 11.551], [8.867, 2.793, 8.009], [1.627, 3.878, 11.225], [2.251, 5.004, 8.882], [7.91, 5.144, 8.332], [0.039, 9.75, 13.833], [3.472, 9.816, 8.363], [10.386, 9.357, 9.856], [1.102, 2.559, 18.515], [2.982, 2.466, 21.078], [1.458, 9.427, 24.638], [6.946, 7.6, 19.469], [1.918, 7.317, 18.488], [10.307, 0.786, 13.957], [5.557, 5.462, 20.478], [6.7, 5.929, 24.641], [5.567, 10.27, 20.087], [0.453, 9.256, 12.278], [1.772, 7.676, 22.822], [9.515, 9.432, 24.589], [9.512, 5.936, 24.596], [8.128, 2.581, 21.012], [4.105, 4.832, 18.35], [5.553, 0.679, 24.21], [4.302, 4.186, 22.628], [8.145, 5.932, 23.119], [7.815, 9.368, 21.067], [2.099, 7.609, 20.391], [4.302, 0.679, 22.624], [7.028, 4.181, 22.826], [9.045, 7.596, 20.299], [7.027, 0.68, 22.825], [2.964, 5.911, 21.083], [4.258, 5.939, 24.587], [8.394, 5.723, 21.003], [9.818, 4.246, 18.918], [5.556, 4.18, 24.213], [7.21, 0.917, 20.244], [7.026, 7.681, 22.828], [3.873, 4.053, 20.391], [1.776, 0.679, 22.821], [9.555, 0.68, 22.635], [9.514, 2.43, 24.59], [6.701, 9.431, 24.641], [1.773, 4.183, 22.816], [2.89, 9.428, 23.105], [4.259, 9.432, 24.578], [0.683, 0.233, 20.78], [1.101, 5.092, 14.966], [0.31, 0.678, 24.216], [9.554, 4.183, 22.636], [5.552, 7.68, 24.214], [9.502, 7.15, 18.436], [0.31, 4.179, 24.217], [6.944, 4.988, 18.281], [0.308, 7.678, 24.22], [2.534, 9.567, 20.982], [1.457, 5.925, 24.64], [0.167, 8.833, 20.503], [1.457, 2.432, 24.633], [0.384, 6.289, 20.456], [1.406, 0.473, 18.93], [5.478, 6.378, 18.518], [2.893, 5.93, 23.108], [8.142, 9.431, 23.118], [4.26, 2.431, 24.578], [-0.012, 4.268, 20.768], [6.701, 2.43, 24.637], [6.438, 4.361, 15.303], [1.746, 4.274, 19.546], [8.145, 2.43, 23.116], [0.678, 5.811, 18.258], [2.892, 2.432, 23.103], [1.903, 3.511, 13.953], [5.664, 2.826, 20.121], [9.555, 7.677, 22.635], [0.361, 2.272, 20.462], [7.074, 4.246, 20.108], [5.743, 8.451, 20.798], [4.302, 7.679, 22.626], [3.424, 0.04, 18.456], [8.003, 2.138, 15.326], [10.404, 2.735, 12.849], [8.359, 3.943, 16.314], [1.563, 4.082, 16.947], [3.724, 3.72, 16.634], [4.305, 7.8, 19.627], [3.215, 5.61, 15.361], [3.524, 3.824, 12.464], [8.466, 10.217, 16.832], [2.928, 10.243, 16.359], [5.079, 7.056, 16.652], [9.184, 7.925, 16.284], [6.73, 0.701, 15.788], [3.12, 2.147, 18.075], [10.092, 7.039, 11.962], [7.4, 1.555, 18.276], [5.403, 6.45, 14.082], [9.163, 0.314, 19.467], [5.706, 3.638, 11.8]]}, "run_times": ["melt and quench of 2 cells with the learned potential PET-MAD, 64 runs (164 atoms): 2,636 to 8,797 s each on 4 vCPUs (AMD EPYC, Intel Xeon).", "r²SCAN relaxation, 127 runs (164 atoms): 116 to 1,249 s each on 16 vCPUs (AMD EPYC, Intel Xeon).", "HSE06 single point, 4 runs (164 atoms): 659 to 1,110 s each on 16 vCPUs (Intel Xeon)."]}